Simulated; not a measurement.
{"molecule": "InF(NH2)", "what": "The cross section and rate for the ionisation of amidofluoroindium by electrons, with its polarisability, in the gas", "formula": "H2FInN", "ligands": {"NH2": "amido"}, "about": "Each species is calculated as one molecule in vacuum, in its lowest form found. Molecules are chosen to fill series, and some have never been made.", "series": ["The ions of MF(NH2), in the gas", "The ions of In(NH2)X, in the gas", "The ions of InFX, in the gas", "The ions of InFₙ(NH2), in the gas", "The ions of InF₂₋ₙ(NH2)ₙ, in the gas", "The ions of InF(NH2)ₙ, in the gas"], "method": {"structure": "The lowest form found of the neutral, a doublet, from starts that the learned potential OrbMol-v2 proposed. It was relaxed in ωB97X-D3(BJ), in PySCF.", "cross_section": "The binary-encounter-Bethe (BEB) model of Kim and Rudd (Phys. Rev. A 50, 3954), a formula with no fitted constant, on the binding and kinetic energies of Hartree–Fock orbitals from PySCF 2.15.1. Those are in def2-TZVP. The level with the largest share (98%) of the orbital that ωB97X-D3(BJ)'s ion lacks is moved to ωB97M-V's vertical ionisation energy, as is any that lies above that, and the others keep Hartree–Fock's energies, which are often too deep. The rates depend strongly on those levels, so they're rougher than the peak. It's the total over all the ions that a collision gives, but leaves out excitation followed by autoionisation. Orbitals of like energies are listed together. Atoms beyond Ne have that basis uncontracted, and SBKJC core potentials, after Huo and Kim (Chem. Phys. Lett. 319, 576). Ionisation from those cores is left out.", "on_G₀W₀'s_levels": "The same sum, on ωB97X-D3(BJ)'s orbitals in that basis, with their binding energies from PySCF's G₀W₀ (density-fitted, by analytic continuation), and with no level moved. Each estimates a band of the photoelectron spectrum, without spin–orbit coupling, though beyond about 20 eV a real band often breaks up into satellites. Levels that DFT puts deeper than 40 eV only keep DFT's energies, and are marked so. A level's make-up is Löwdin's, in the free atoms' orbitals. Each spin has levels of its own, which only roughly stand for the ion's multiplets.", "dipole_and_polarisability": "ωB97M-V without its VV10 term, in PySCF, with all electrons in x2c-TZVPPall and diffuse functions. The polarisability is the electronic part alone, from the dipole in small static fields."}, "checks_against_measurements": ["On 13 measured peak cross sections of main-group molecules (etchants, CO2 and halides of Si, Ga, Ge and Sn), BEB on Hartree–Fock's levels is off by a mean of 1.54 Å² (20.6%), and it misses the limits that were set beforehand (20% in values, 50% in their differences, and 85% of those with the right sign). Its mean signed error is -9.8%, and its largest is 3.71 Å². Its differences between related molecules are 38% off, and 10 of the 11 that are clearly not zero have the right sign. On those 13, BEB on G₀W₀'s levels is off by 22.7%, and misses the limits too. On 7 more (alcohols, oxides of nitrogen and C2H2), which are too few to judge, the two are off by 12.5% and 20.6%, or 16.1% and 19.5% with a rough value for SiMe4.", "The rates, and the cross sections away from the peak, aren't checked.", "On 240 measured photoelectron bands up to 20 eV, of 50 small closed-shell molecules with no metal (matched in order), G₀W₀ is off by a mean of 0.24 eV (1.6%) and at most 1.0 eV, which passes the limit of 3% that was set beforehand. On 58 measured first bands of closed shells, many with heavy atoms, G₀W₀ is off by a mean of 0.15 eV (1.3%) and at most 0.5 eV, which passes the limit of 3% that was set beforehand. Radicals' aren't checked.", "On 16 measured polarisabilities (of hydrides, halides, three metallocenes and OsO4), ωB97M-V is off by a mean of 0.31 Å³ (3.6%), which passes the limit of 6% that was set beforehand, as do its trends. It had no case like this one, so this counts as unchecked."], "vertical_ionisation_energy_eV": {"ωB97M-V": 8.83, "PBE0-D3(BJ)": 8.82, "r²SCAN-D4": 8.83, "B2GP-PLYP-D3(BJ)": 8.8, "CCSD(T)": 8.74}, "Hartree–Fock_orbitals_[binding_eV,kinetic_eV,electrons]": [[9.2, 27.6, 1, "moved to the ionisation energy"], [10.6, 38.5, 1], [11.7, 40.9, 1], [13.5, 49.2, 1], [14.4, 59.2, 1], [15.0, 80.8, 3], [15.3, 76.7, 1], [15.8, 66.7, 1], [16.5, 62.1, 1], [17.3, 36.4, 2], [27.9, 109.7, 2], [28.4, 122.6, 8], [30.3, 62.4, 1], [31.0, 59.4, 1], [39.9, 104.1, 2], [97.8, 89.6, 6], [145.1, 59.7, 2], [423.0, 602.0, 2], [712.8, 1013.4, 2]], "BEB_cross_section_Å²": {"10 eV": 0.115, "12 eV": 0.399, "15 eV": 0.97, "20 eV": 2.31, "30 eV": 4.29, "50 eV": 6.39, "70 eV": 7.11, "100 eV": 7.25, "200 eV": 6.3, "500 eV": 4.04, "1000 eV": 2.55}, "its_peak": {"eV": 92, "Å²": 7.27}, "BEB_rate_coefficient_for_Maxwellian_electrons_m³_per_s": {"kT = 2 eV": {"value": 2e-16, "with_the_methods'_highest_and_lowest_ionisation_energies": [2e-16, 2.1e-16]}, "kT = 3 eV": {"value": 1.5e-15, "with_the_methods'_highest_and_lowest_ionisation_energies": [1.5e-15, 1.5e-15]}, "kT = 5 eV": {"value": 8.8e-15, "with_the_methods'_highest_and_lowest_ionisation_energies": [8.8e-15, 8.9e-15]}, "kT = 10 eV": {"value": 4.5e-14, "with_the_methods'_highest_and_lowest_ionisation_energies": [4.5e-14, 4.5e-14]}}, "on_G₀W₀'s_levels": {"G₀W₀_levels_[binding_eV,kinetic_eV,electrons,make-up]": [[8.9, 34.6, 1, "43% In 5s, 21% N 2p"], [10.0, 41.9, 1, "78% N 2p"], [10.6, 42.8, 1, "79% N 2p"], [12.5, 71.2, 1, "61% F 2p, 28% N 2p"], [12.9, 78.8, 4, "88% F 2p"], [13.3, 69.3, 1, "61% F 2p, 27% N 2p"], [14.4, 51.9, 1, "40% F 2p, 27% N 2p"], [14.9, 48.9, 1, "34% F 2p, 30% In 5s"], [16.3, 37.0, 2, "63% N 2p, 32% H 1s"], [24.7, 116.4, 4, "90% In 4d"], [25.2, 121.1, 6, "99% In 4d"], [26.6, 58.0, 2, "54% N 2s, 24% H 1s"], [33.9, 104.9, 2, "91% F 2s"], [85.4, 89.8, 6, "100% In 4p", "DFT's"], [128.5, 60.5, 2, "100% In 4s", "DFT's"], [391.9, 601.5, 2, "100% N 1s", "DFT's"], [671.4, 1012.9, 2, "100% F 1s", "DFT's"]], "BEB_cross_section_Å²": {"10 eV": 0.0963, "12 eV": 0.452, "15 eV": 1.26, "20 eV": 2.85, "30 eV": 5.14, "50 eV": 7.49, "70 eV": 8.24, "100 eV": 8.37, "200 eV": 7.21, "500 eV": 4.59, "1000 eV": 2.89}, "its_peak": {"eV": 90, "Å²": 8.39}, "BEB_rate_coefficient_for_Maxwellian_electrons_m³_per_s": {"kT = 2 eV": 2.4e-16, "kT = 3 eV": 1.7e-15, "kT = 5 eV": 1.1e-14, "kT = 10 eV": 5.4e-14}, "agreement": "Its first level, at 8.87 eV, is within 1% of ωB97M-V's vertical ionisation energy. Its peak is 15% above that on Hartree–Fock's levels, and its rate at kT = 3 eV is 20% above theirs."}, "in_ωB97M-V": {"dipole_moment_D": 3.46, "mean_polarisability_Å³": 7.86}, "atoms_in_ωB97X-D3(BJ)_Å": "In 0.000 0.000 0.000; F -0.925 -0.960 -1.454; N -1.333 0.967 1.237; H -2.170 0.408 1.377; H -0.956 1.200 2.148", "run_times": ["ωB97X-D3(BJ) relaxations of a neutral species, with its vibrations, and its single points in four functionals and with spin–orbit coupling, and its ions at that structure, its Hartree–Fock orbitals and its dipole in small fields, in PySCF (5 atoms): 252 s on 4 vCPUs (AMD EPYC).", "ωB97X-D3(BJ) single points of a neutral and its cation, with the neutral's Hartree–Fock orbitals and G0W0 levels, in PySCF (5 atoms): 28 s on 4 vCPUs (Intel Xeon)."]}